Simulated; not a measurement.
{"molecule": "SF6", "what": "The cross section and rate for the ionisation of sulfur hexafluoride by electrons, with its polarisability, in the gas", "formula": "F6S", "about": "Each species is calculated as one molecule in vacuum, in its lowest form found. Molecules are chosen to fill series, and some have never been made.", "series": ["The ions of MF6, in the gas", "The ions of SF5X, in the gas", "The ions of SFₙ, in the gas"], "method": {"structure": "The lowest form found of the neutral, a singlet, from starts that the learned potential OrbMol-v2 proposed. It was relaxed in ωB97X-D3(BJ), in PySCF.", "cross_section": "The binary-encounter-Bethe (BEB) model of Kim and Rudd (Phys. Rev. A 50, 3954), a formula with no fitted constant, on the binding and kinetic energies of Hartree–Fock orbitals from PySCF 2.15.1. Those are in def2-TZVP. The level with the largest share (100%) of the orbital that ωB97X-D3(BJ)'s ion lacks is moved to ωB97M-V's vertical ionisation energy, as is any that lies above that, and the others keep Hartree–Fock's energies, which are often too deep. The rates depend strongly on those levels, so they're rougher than the peak. It's the total over all the ions that a collision gives, but leaves out excitation followed by autoionisation. Orbitals of like energies are listed together. Atoms beyond Ne have that basis uncontracted, and SBKJC core potentials, after Huo and Kim (Chem. Phys. Lett. 319, 576). Ionisation from those cores is left out.", "on_G₀W₀'s_levels": "The same sum, on ωB97X-D3(BJ)'s orbitals in that basis, with their binding energies from PySCF's G₀W₀ (density-fitted, by analytic continuation), and with no level moved. Each estimates a band of the photoelectron spectrum, without spin–orbit coupling, though beyond about 20 eV a real band often breaks up into satellites. Levels that DFT puts deeper than 40 eV only keep DFT's energies, and are marked so. A level's make-up is Löwdin's, in the free atoms' orbitals.", "dipole_and_polarisability": "ωB97M-V without its VV10 term, in PySCF, with all electrons in x2c-TZVPPall and diffuse functions. The polarisability is the electronic part alone, from the dipole in small static fields."}, "checks_against_measurements": ["On 13 measured peak cross sections of main-group molecules (etchants, CO2 and halides of Si, Ga, Ge and Sn), BEB on Hartree–Fock's levels is off by a mean of 1.54 Å² (20.6%), and it misses the limits that were set beforehand (20% in values, 50% in their differences, and 85% of those with the right sign). Its mean signed error is -9.8%, and its largest is 3.71 Å². Its differences between related molecules are 38% off, and 10 of the 11 that are clearly not zero have the right sign. On those 13, BEB on G₀W₀'s levels is off by 22.7%, and misses the limits too. On 7 more (alcohols, oxides of nitrogen and C2H2), which are too few to judge, the two are off by 12.5% and 20.6%, or 16.1% and 19.5% with a rough value for SiMe4.", "The rates, and the cross sections away from the peak, aren't checked.", "On 240 measured photoelectron bands up to 20 eV, of 50 small closed-shell molecules with no metal (matched in order), G₀W₀ is off by a mean of 0.24 eV (1.6%) and at most 1.0 eV, which passes the limit of 3% that was set beforehand. On 58 measured first bands of closed shells, many with heavy atoms, G₀W₀ is off by a mean of 0.15 eV (1.3%) and at most 0.5 eV, which passes the limit of 3% that was set beforehand. Radicals' aren't checked.", "On 16 measured polarisabilities (of hydrides, halides, three metallocenes and OsO4), ωB97M-V is off by a mean of 0.31 Å³ (3.6%), which passes the limit of 6% that was set beforehand, as do its trends. It had no case like this one, so this counts as unchecked."], "doubts": ["Some of these results are doubtful; see the notes after them."], "vertical_ionisation_energy_eV": {"ωB97M-V": 15.3, "PBE0-D3(BJ)": 14.9, "r²SCAN-D4": 14.18, "B2GP-PLYP-D3(BJ)": 15.3, "CCSD(T)": 15.78}, "Hartree–Fock_orbitals_[binding_eV,kinetic_eV,electrons]": [[18.4, 97.6, 6, "moved to the ionisation energy"], [19.6, 89.7, 12], [20.0, 86.4, 4], [22.5, 75.5, 6], [24.9, 71.2, 6], [29.7, 70.1, 2], [44.9, 109.9, 4], [46.3, 98.9, 6], [49.7, 75.2, 2], [717.8, 1013.4, 12]], "BEB_cross_section_Å²": {"20 eV": 0.37, "30 eV": 2.45, "50 eV": 5.41, "70 eV": 6.88, "100 eV": 7.75, "200 eV": 7.52, "500 eV": 5.17, "1000 eV": 3.35}, "its_peak": {"eV": 130, "Å²": 7.92}, "BEB_rate_coefficient_for_Maxwellian_electrons_m³_per_s": {"kT = 2 eV": {"value": 7.5e-18, "with_the_methods'_highest_and_lowest_ionisation_energies": [6e-18, 1.3e-17]}, "kT = 3 eV": {"value": 1.6e-16, "with_the_methods'_highest_and_lowest_ionisation_energies": [1.4e-16, 2.2e-16]}, "kT = 5 eV": {"value": 2.3e-15, "with_the_methods'_highest_and_lowest_ionisation_energies": [2.2e-15, 2.8e-15]}, "kT = 10 eV": {"value": 2.4e-14, "with_the_methods'_highest_and_lowest_ionisation_energies": [2.3e-14, 2.6e-14]}}, "on_G₀W₀'s_levels": {"G₀W₀_levels_[binding_eV,kinetic_eV,electrons,make-up]": [[15.9, 99.8, 6, "100% F 2p"], [17.1, 90.8, 12, "100% F 2p"], [18.4, 89.9, 4, "95% F 2p"], [19.8, 73.8, 6, "97% F 2p"], [22.5, 73.2, 6, "69% F 2p"], [26.7, 75.0, 2, "45% F 2p, 34% F 2s"], [38.8, 111.5, 4, "98% F 2s"], [40.0, 97.8, 6, "77% F 2s, 20% S 3p"], [42.1, 69.4, 2, "61% F 2s, 29% S 3s", "DFT's"], [675.7, 1012.8, 12, "100% F 1s", "DFT's"]], "BEB_cross_section_Å²": {"20 eV": 0.656, "30 eV": 3.29, "50 eV": 6.6, "70 eV": 8.17, "100 eV": 9.02, "200 eV": 8.57, "500 eV": 5.82, "1000 eV": 3.74}, "its_peak": {"eV": 123, "Å²": 9.15}, "BEB_rate_coefficient_for_Maxwellian_electrons_m³_per_s": {"kT = 2 eV": 9.9e-18, "kT = 3 eV": 2.2e-16, "kT = 5 eV": 3.3e-15, "kT = 10 eV": 3.1e-14}, "agreement": "Its first level, at 15.89 eV, is 4% above ωB97M-V's vertical ionisation energy without its spin–orbit shift. Its peak is 15% above that on Hartree–Fock's levels, and its rate at kT = 3 eV is 41% above theirs."}, "in_ωB97M-V": {"dipole_moment_D": 0.0, "mean_polarisability_Å³": 4.56}, "atoms_in_ωB97X-D3(BJ)_Å": "S 0.000 0.000 0.000; F 0.534 1.470 0.146; F 0.603 -0.358 1.406; F -0.534 -1.470 -0.146; F -0.603 0.358 -1.406; F -1.349 0.422 0.686; F 1.349 -0.422 -0.686", "notes_on_the_results": {"doubts": ["ωB97M-V is 0.48 eV from CCSD(T) for the vertical ionisation energy, so the main value is unsure."]}, "run_times": ["ωB97X-D3(BJ) relaxations of a neutral species, with its vibrations, and its single points in four functionals and with spin–orbit coupling, and its ions at that structure, its Hartree–Fock orbitals and its dipole in small fields, in PySCF (7 atoms): 581 s on 4 vCPUs (AMD EPYC).", "ωB97X-D3(BJ) single points of a neutral and its cation, with the neutral's Hartree–Fock orbitals and G0W0 levels, in PySCF (7 atoms): 95 s on 4 vCPUs (AMD EPYC)."]}